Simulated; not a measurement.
{"formula": "ScRhZn", "space_group": "Cmcm", "property": "Bader charges", "method": {"name": "r²SCAN, with Bader's analysis of the density", "program": "our DFT code", "known_error": "In our tests on over 100 crystals, our DFT code's and VASP's mean charges of an element differed by 0.01 e in the median, and by about 0.3 e at most, in perchlorates, where our DFT code's match a calculation with all the electrons."}, "notes": ["A Bader charge is not an oxidation state: in a salt it's usually smaller, and in an alloy it also counts how the atoms share the space.", "Our own script averages the atoms' charges, and gives any maximum of the density on a bond between two like atoms of a non-metal or metalloid to those atoms.", "Electrons between the atoms, as in an electride, count as an atom's unless the density has a maximum there."], "values": {"mean_charges_e": {"Sc": 1.57, "Rh": -1.52, "Zn": -0.05}, "mean_basin_volumes_Å3": {"Sc": 11.2, "Rh": 23.4, "Zn": 15.0}}, "structure": {"cell": {"a": 4.133, "b": 9.072, "c": 5.287}, "sites": [["Sc", "4c", 0, 0.2902, 0.25], ["Rh", "4c", 0, 0.592, 0.25], ["Zn", "4a", 0, 0, 0]], "relaxed_in": "r²SCAN", "starting_structure": "a calculated one, made by putting other elements into a structure from the Materials Project or the Crystallography Open Database and relaxing it with the learned potential PET-OMat"}, "ground_state": {"method": "r²SCAN", "program": "our DFT code", "energy_above_hull_meV_per_atom": 53, "magnetic_order": "none"}, "run_times": {"this_property": ["Our DFT code, r²SCAN single point with Bader charges (6 atoms, 960 k-points): 25 s on 4 vCPUs (AMD EPYC)."]}}